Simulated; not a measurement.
{"step": "SiI3N(C(CH3)(NCH3))(CH3)* → Me-amd* + SiI3*", "abbreviations": {"Me-amd": "N,N'-dimethylacetamidinate, C4H9N2"}, "face": "NiSi(010)", "about": "Part of a network of reactions for the thermal atomic layer deposition of NiSi on itself. The slab was cut from the crystal at rev-vdW-DF2's lattice (a = 5.156, b = 3.364, c = 5.600 Å), and is 6.7 Å thick, with its lowest 40% of atoms held and Ni and Si outermost. In rev-vdW-DF2 its surface energy is 16% above that of the lowest face that was tried, (111), at chemical potentials midway between those of the film's equilibria with its two neighbouring solids. In rev-vdW-DF2's tests of this slab with Cl, CO and an adatom, a finer k-mesh than the energies' moved an energy of adsorption by up to 0.01 eV (0.9%), a wider cell (where the site was the same) by 0.05 eV (3.9%), and more held layers by 0.03 eV (2.3%), where the percentages are of those energies' mean size. Large adsorbates in the wide cell also shift the top atoms sideways, by up to 0.5 Å, which those tests don't cover. ", "method": "Plane-wave PAW DFT in our DFT code. rev-vdW-DF2 made the structures and vibrations, from starts that learned potentials proposed, and r²SCAN+rVV10, optB88-vdW and RPBE are single points on those structures. optB88-vdW is close kin to rev-vdW-DF2, so their agreement shows little, and RPBE has no dispersion, so it binds large fragments too weakly. A star marks what is adsorbed. Each fragment is alone in its cell on a clean face, where a film that grows is crowded and rough. Energies are electronic, with no zero-point energy unless they say so. The slab is Ni60Si60, with its lowest 48 atoms held, in a cell of 1.73 nm² by 25 Å, with a dipole correction. Its k-mesh is 2×2 shifted for structures and 3×3 shifted for energies, which are extrapolated from a Gaussian smearing of 0.2 eV. Each energy had a search for lower electronic states. rev-vdW-DF2's also tested for a magnet, and the other methods have spin only where it found one. Wavenumbers are with the slab held still, so by the reduced mass the stretch of a bond to one of its atoms is too low, by up to about half where that atom is much the lighter. Reactants and products are each at their lowest found, and apart, from runs that aren't among those timed here. For a metal complex that any cycle doses, a whole silane, H2, O2, O3 and N2O, that is only among the forms in which it lands from the gas. Free molecules and solids were relaxed in rev-vdW-DF2 too, in cells and meshes of their own, and each method has one cutoff for them and the slab. Atoms count as bonded within 1.22 times the sum of their covalent radii plus 0.1 Å, and hollows of different stacking aren't told apart.", "search": "The learned potential PET-MAD began 36 scans and 80 guesses with the bonds half made, and refined the lowest. Another learned potential climbed from 32 copies of the lowest tops. DFT tried 3 of the lowest paths, and a lower one may exist. Moves between sites and conformers are taken to be faster than the step. One calculator jumped between all these structures, which is the likely cause of any warning on its trajectory's energy.", "known_errors": ["Against 15 barriers of small molecules on Ru, Rh, Ir and NiAl, derived from measurements (three are those of functionals that match molecular beams, one of them RPBE), the mean absolute error was 0.41 eV (46% of the mean size) in rev-vdW-DF2, 0.50 (55%) in r²SCAN+rVV10, 0.35 (39%) in optB88-vdW and 0.16 (18%) in RPBE. On average rev-vdW-DF2 put the 7 from the gas 0.56 eV (77%) too low, the 5 splittings on the surface 0.29 eV (31%) too low and the 3 recombinations 0.28 eV (22%) too high. In rev-vdW-DF2, 29 differences between them of over 0.2 eV (0.87 on average) were 58% off, and 86% had the right sign. So rev-vdW-DF2 missed our pass mark (0.2 eV and 25%, with differences under 50% off and 85% right in sign). RPBE met it. Trends between faces are barely tested. No measured case had a halogen, a precursor or a large ligand, or was on Mo or a silicide.", "A random 162 steps were searched again on PET-MAD alone, about three times as hard and from another seed. In rev-vdW-DF2 its top was over 0.1 eV lower (about 14% of a typical barrier) in 24, and that much higher in 11. Only 10 of the lower ones were converged saddles that lead to the products, and those were at most 0.5 eV lower.", "As a test of the program alone, VASP made r²SCAN+rVV10 single points on the same structures for 1099 steps of smaller fragments without spin. Its barriers differed from our DFT code's by a mean 0.004 eV (0.6% of their mean size), and by at most 0.03."], "outcome": "On the lowest proposed path DFT couldn't converge this step's saddle, so the barrier is only an estimate, which may be too high or too low. The top is no stationary point: DFT relaxed it with its reacting coordinates held where PET-MAD's path was highest, and with springs on any other bond within the adsorbate that was about to part. ", "in_rev-vdW-DF2": {"apart": {"SiI3N(C(CH3)(NCH3))(CH3)*": "N to 1 Si; C to 1 Si; I to 1 Ni", "Me-amd*": "N to 1 Si (×2)", "SiI3*": "I to 1 Ni (×2); Si to 1 Si; I to 1 Ni and 2 Si"}, "at_the_top": {"bonds_to_the_slab_Å": {"N5–Si(s)": [1.79], "C6–Si(s)": [2.0], "I17–Ni(s)": [2.65], "I19–Si(s)": [3.14]}, "own_bonds_Å": {"C1–N5": 1.48, "N5–C6": 1.45, "C6–C7": 1.53, "C6–N11": 1.59, "N11–C12": 1.49, "N11–Si16": 1.82, "Si16–I17": 2.52, "Si16–I18": 2.5, "Si16–I19": 2.52}, "bader_charge_e": -1.28, "bader_charges_e": {"C1": 0.3, "N5": -1.36, "C6": 0.02, "C7": 0.0, "N11": -1.32, "C12": 0.27, "Si16": 1.72, "I17": -0.27, "I18": -0.4, "I19": -0.34}, "work_function_eV": {"clean": 5.02, "with_it": 4.39}, "d_band_centre_of_the_bonded_atoms_when_clean_eV": -1.76, "largest_move_of_a_slab_atom_Å": 0.22, "wavenumbers_cm-1": "22 25 38 46 51 60 70 84 88 98 117 167 180 207 216 238 257 290 302 327 346 356 361 396 437 488 572 631 716 840 967 1002 1018 1065 1078 1081 1098 1128 1167 1353 1374 1394 1414 1420 1424 1435 1438 1456 2898 2901 2930 2949 2969 2990 2997 3032 3039"}}, "notes": ["SiI3N(C(CH3)(NCH3))(CH3)* is taken as it lands from the gas, with no full bond from its Si to the slab. A form with one may be much lower, and may be the one in which it lands on another face.", "Whatever has over nine atoms other than H is in a wider cell than the rest. Each energy is taken against its own cell's clean slab.", "Past the top further bonds part, to give Me-amd* + SiI* + 2 I*, so the path doesn't end at the equation's products, and any backward rate follows only from detailed balance."], "run_times": ["a search for a fragment's poses with the learned potential PET-MAD (139 atoms): 1,351 s on 16 vCPUs (AMD EPYC).", "a search for a step's saddles with the learned potential PET-MAD (139 atoms): 4,581 s on 16 vCPUs (Intel Xeon).", "rev-vdW-DF2 search for a saddle and its ends in our DFT code, with the learned potential PET-MAD choosing the steps (139 atoms): 10,769 s on 16 vCPUs (Intel Xeon).", "rev-vdW-DF2 relaxation of a slab in our DFT code (120 atoms): 128 s on 16 vCPUs (Intel Xeon).", "rev-vdW-DF2 single point on a slab in our DFT code, with a search for lower electronic states, 2 runs (120 atoms): 95 to 746 s each on 16 vCPUs (Intel Xeon).", "r²SCAN+rVV10 single point on a slab in our DFT code, with a search for lower electronic states, 2 runs (120 to 139 atoms): 273 to 472 s each on 16 vCPUs (AMD EPYC, Intel Xeon).", "optB88-vdW single point on a slab in our DFT code, with a search for lower electronic states, 2 runs (120 to 139 atoms): 124 to 558 s each on 16 vCPUs (AMD EPYC, Intel Xeon).", "RPBE single point on a slab in our DFT code, with a search for lower electronic states, 2 runs (120 to 139 atoms): 89 to 119 s each on 16 vCPUs (AMD EPYC, Intel Xeon).", "searches for saddles and their ends with a learned potential, and not DFT (139 atoms): 29 s on one shared H100.", "a run of our DFT code that needed more memory (139 atoms): 812 s on 16 vCPUs (Intel Xeon).", "rev-vdW-DF2 single point on a slab in our DFT code, with a search for lower electronic states (139 atoms): 833 s on 32 vCPUs (Intel Xeon).", "rev-vdW-DF2 force constants of an adsorbate by finite differences in our DFT code, 4 runs (139 atoms): 891 to 1,958 s each on 16 vCPUs (AMD EPYC, Intel Xeon)."]}